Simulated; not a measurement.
{"formula": "Sr2GaRuO6", "space_group": "C2/m", "property": "Mössbauer parameters", "of": {"nucleus": "99Ru"}, "method": {"name": "r²SCAN", "program": "dft", "known_error": "In our tests its isomer shifts missed 11 measured ones by 0.06 mm/s on average, of a range of 1.9."}, "notes": ["The parameters are for atoms at rest. Velocities are for the γ ray of 89.4 keV. The coupling is eQVzz, for the excited level's tabulated quadrupole moment Q of +231 mb (Stone, IAEA, INDC(NDS)-0833, 2021).", "The hyperfine field rests on the calculated magnetic order, leaves out its orbital and dipolar parts, which can be as large, and isn't given as a value. In our tests on two oxides, with parallel spins, it was 0.9 and 2.9 times the measured one.", "The isomer shift is against Ru metal, from the density at the nucleus by a straight line that is fitted to the measured shifts of 11 sites. Four of those are complex ions, which we calculated in salts of our own choice. We haven't compared this nucleus's calculated couplings with measured ones.", "The gradients are those of the magnetic state, whose order, uneven filling of the orbitals or slight distortion can give a site a gradient or an asymmetry that the structure's symmetry forbids.", "The gradient at Ru depends on how its open d shell is filled, which spin–orbit coupling, left out here, can change. In our tests on four salts of Fe with nearly degenerate d orbitals, the splittings were mostly 1.6 to 3 times too large.", "The remaining notes are on the crystal's structure and ground state.", "r²SCAN can choose the wrong magnetic order, or give one to a crystal that really has none."], "caution": "The crystal's structure or ground state is in some doubt; see the notes after the results.", "structure": {"cell": {"a": 9.542, "b": 5.508, "c": 5.549, "beta": 125.51}, "sites": [["Sr", "4i", 0.2501, 0, 0.7487], ["Ga", "2a", 0, 0, 0], ["Ru", "2d", 0, 0.5, 0.5], ["O", "4i", 0.251, 0, 0.2065], ["O", "8j", 0.0231, 0.2513, 0.2749]], "relaxed_in": "r²SCAN", "starting_structure": "a calculated one, made by putting other elements into a structure from the Materials Project or the Crystallography Open Database and relaxing it with the learned potential PET-OMat"}, "values": {"sites": {"Ru": {"isomer_shift_mm_per_s": 0.02, "quadrupole_coupling_mm_per_s": 0.02, "Vzz_1e21_V_per_m2": 0.27, "asymmetry": 0.56, "Vzz_axis": "at 31° to its shortest bond (to O)", "contact_hyperfine_field_T": null}}}, "ground_state": {"method": "r²SCAN", "program": "dft", "energy_above_hull_meV_per_atom": 0, "magnetic_order": "antiferromagnetic"}, "notes_on_the_results": {"notes": ["At Ru the calculation gives a contact hyperfine field of size 48.7 T.", "By Löwdin's projections, Ru's d orbitals hold 5.98 electrons, and dxy + dx²−y² − (dxz + dyz)/2 − dz² is −0.01, with z along the axis of Vzz. These counts move charge from anions to cations, so they compare only between sites with like neighbours, and to about 0.03 electron. A positive imbalance makes Vzz more positive, but uneven p orbitals, which aren't counted, often outweigh it.", "The remaining notes are on the crystal's structure and ground state.", "Without a U, the gap in r²SCAN of a compound with moments on an open d shell can be several times too narrow.", "The ground state leaves out spin–orbit coupling, which is strong on Ru, and can change or remove the moments, and with them the order and any gap."]}, "run_times": {"this_property": ["r²SCAN single point with electric field gradients (20 atoms, 150 k-points, spin-polarised): 42 s on 16 vCPUs (AMD EPYC).", "r²SCAN single point (20 atoms, 150 k-points, spin-polarised): 54 s on 16 vCPUs (AMD EPYC).", "Together these used 26 vCPU-minutes."]}}